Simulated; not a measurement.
{"formula": "YFe5", "space_group": "P6/mmm", "property": "magnetic moments under pressure", "method": {"name": "r²SCAN, from cells of slightly less and more volume with the shape and atoms relaxed, at 0 K", "program": "dft", "known_error": "In our tests of r²SCAN on three strongly magnetic metals, the net moment's fall with pressure was within 12% of the measured one in two of them, but three times too small in YFe₂, and in 29 crystals whose d ln m/d ln V was 1 or more, another meta-GGA found no magnetic order in half, and typically differed by a factor of two in the rest."}, "notes": ["The remaining notes are on the crystal's structure and ground state.", "r²SCAN puts the magnetic metals Cr, Fe and Co too low in energy beside many of their compounds, so one that has been made can seem unstable, most of all where that element is among its competing phases.", "r²SCAN can give a metal moments that are too large, or that the real one lacks, and can choose the wrong order."], "values": {"log_moment_slope_with_log_volume": 0.68, "hydrostatic_bulk_modulus_GPa": 118}, "structure": {"cell": {"a": 5.132, "c": 3.929}, "sites": [["Y", "1a", 0, 0, 0], ["Fe", "2c", "1/3", "2/3", 0], ["Fe", "3g", 0.5, 0, 0.5]], "relaxed_in": "r²SCAN", "starting_structure": "a calculated one from the Materials Project"}, "ground_state": {"method": "r²SCAN", "program": "dft", "energy_above_hull_meV_per_atom": 21, "magnetic_order": "ferromagnetic"}, "notes_on_the_results": {"notes": ["With 2% less and more volume (steps of 0.02 in ln V), and the shape and atoms relaxed, in the same magnetic order, the pressure changes by +2.49 and −2.22 GPa, which is a bulk modulus of 118 GPa. Each 1% of volume changes a by 0.40% and c by 0.20%.", "The integral of the spin density's size, which is 2.57 μB per atom, changes by −1.35% when squeezed and by +1.39% when stretched, so d ln m/d ln V is 0.68. The net moment changes by −0.126 and +0.148 μB per formula unit."]}, "run_times": {"this_property": ["r²SCAN relaxation in a fixed cell, 7 runs (6 atoms, 1,300 k-points, spin-polarised, 1 step): 8 to 10 s each on 16 vCPUs (AMD EPYC), summing to 64 s."]}}